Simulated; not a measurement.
{"formula": "Ba3IrCl2", "space_group": "C2/m", "property": "band gap", "method": {"name": "HSE06, without phonons or spin–orbit coupling", "program": "our DFT code", "known_error": "In our tests HSE06 closed several narrow gaps, of up to 0.3 eV, and an optical one of 0.75 eV. A zero can also be false where the real crystal has a lower symmetry."}, "notes": ["The calculation keeps the crystal's symmetry, so it could miss a gap that needs orbitals or charges to order, or atoms to pair."], "structure": {"cell": {"a": 7.759, "b": 13.4, "c": 8.033, "beta": 108.7}, "sites": [["Ba", "4i", 0.2824, 0, 0.7772], ["Ba", "8j", 0.2467, 0.3212, 0.7736], ["Ir", "4g", 0, 0.3321, 0], ["Cl", "2a", 0, 0, 0], ["Cl", "2d", 0, 0.5, 0.5], ["Cl", "4h", 0, 0.1575, 0.5]], "relaxed_in": "r²SCAN+rVV10", "starting_structure": "a calculated one from the Alexandria database"}, "values": {"band_gap_eV": 0.0, "band_gap_with_spin_orbit_eV": null}, "ground_state": {"method": "r²SCAN+rVV10", "program": "our DFT code", "energy_above_hull_meV_per_atom": 26, "band_gap_eV": 0.0, "band_gap_with_spin_orbit_eV": 0.0, "magnetic_order": "none"}, "repeats": [{"of": "relaxation and ground state", "report": ["Where the record gives no value, any figure that this repeat has for it isn't a value either.", "VASP relaxed Ba₃IrCl₂ again in r²SCAN+rVV10, from our DFT code's structure but with its own starting spins, with VASP's own PAW files and energies of the elements. Our DFT code's values are in brackets.", "It has space group C2/m, with a = 7.760 Å (7.759 Å), b = 13.412 Å (13.400 Å), c = 8.042 Å (8.033 Å), β = 108.74° (108.70°), and no atom shifted by more than 0.005 Å within the cell.", "Formation energy: −1.605 eV per atom (−1.607).", "Volume: 33.03 Å³ per atom (32.96).", "Gap in HSE06: 0.00 eV (0.00).", "Gap in r²SCAN+rVV10: 0.00 eV (0.00)."], "run_times": {"this_calculation": ["The learned potential PET-OMat, finite-difference Hessian to precondition DFT's relaxation (12 atoms): 10 s on 4 vCPUs (AMD EPYC).", "Our DFT code, HSE06 single point with band energies (12 atoms, 8 k-points, bands at 3 k-points): 22 s on 16 vCPUs (Intel Xeon)."]}}], "notes_on_the_results": {"notes": ["HSE06 with spin–orbit coupling wasn't run, since so plain a metal would have no gap with it either."]}, "run_times": {"this_property": ["Our DFT code, HSE06 single point with band energies (12 atoms, 36 k-points, bands at 9 k-points): 21 s on 16 vCPUs (AMD EPYC).", "Our DFT code, HSE06 single point (12 atoms, 36 k-points): 14 s on 16 vCPUs (AMD EPYC).", "Together these used 9.3 vCPU-minutes."]}}